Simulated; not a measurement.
{"formula": "K2Tc3S6", "space_group": "C2/c", "property": "orbital make-up of the electronic states", "method": {"name": "r²SCAN, with Löwdin's projections of the states", "program": "our DFT code", "known_error": "In our tests on 61 crystals, our DFT code and VASP agreed within 0.05 eV on a centre and 1 point on a share nine times in ten, but another choice of orbitals often changes a share by 10 to 60% of itself, and typically moves a centre by 0.1 eV, or by 0.3 for an early metal's d and 0.7 for a metal's p."}, "notes": ["Our DFT code projects the states on free atoms' orbitals, made orthogonal by Löwdin's method, and our own script averages over energy, so counts and shares are approximate.", "A shell's centre is the mean energy of the middle 80% of its filled states, over all its element's atoms, and its marks are the means around their 10% and 90% points. Its count includes its share of the bonds, so a formally empty shell has one too.", "Energies are from the valence-band top, and states are counted down to −12 eV, or −17 for K 3p and S 3p. A shell may have gaps between its marks, so its centre is a mean and needn't be a level. Weight in a distant band can pull a mark far out, and the centre too.", "The shares of the highest filled and the lowest empty state are means over any states that are degenerate with them. Those within 0.3 eV can differ, since a flatter band nearby can outweigh that state.", "The rest of the states lies in shells that aren't named, such as most elements' outer s, or in no orbital, as between the atoms. Most metals' empty p shells aren't projected on, so their neighbours' counts and shares take in part of that weight.", "The remaining notes are on the crystal's structure and ground state.", "The gap in r²SCAN is typically 20 to 30% too narrow, by our tests."], "values": {"filled_shells": {"K 3p": {"electrons_per_atom": 6.0, "centre_eV": -13.83, "lower_mark_eV": -14.2, "upper_mark_eV": -13.4}, "Tc 4d": {"electrons_per_atom": 5.7, "centre_eV": -3.28, "lower_mark_eV": -5.7, "upper_mark_eV": -1.0}, "S 3p": {"electrons_per_atom": 4.6, "centre_eV": -3.1, "lower_mark_eV": -5.5, "upper_mark_eV": -0.7}}, "shares_within_0.3_eV_of_the_valence_band_top_percent": {"S 3p": 82, "Tc 4d": 15, "the rest": 3}, "shares_within_0.3_eV_of_the_conduction_band_bottom_percent": {"Tc 4d": 86, "S 3p": 12, "the rest": 3}, "shares_of_the_highest_filled_state_percent": {"S 3p": 77, "Tc 4d": 20, "the rest": 2}, "shares_of_the_lowest_empty_state_percent": {"Tc 4d": 99, "the rest": 1}}, "structure": {"cell": {"a": 16.531, "b": 9.76, "c": 11.903, "beta": 91.49}, "sites": [["K", "4e", 0, 0.1055, 0.25], ["K", "4e", 0, 0.7137, 0.25], ["K", "8f", 0.1165, 0.2585, 0.0202], ["Tc", "8f", 0.1571, 0.3467, 0.4747], ["Tc", "8f", 0.2079, 0.1067, 0.4164], ["Tc", "8f", 0.2076, 0.1765, 0.6285], ["S", "8f", 0.0296, 0.471, 0.4261], ["S", "8f", 0.0842, 0.1392, 0.5187], ["S", "8f", 0.1481, 0.0849, 0.8033], ["S", "8f", 0.1645, 0.2772, 0.2829], ["S", "8f", 0.1644, 0.4057, 0.6684], ["S", "8f", 0.2428, 0.4618, 0.9334]], "relaxed_in": "r²SCAN", "starting_structure": "a calculated one from the Materials Project"}, "ground_state": {"method": "r²SCAN", "program": "our DFT code", "energy_above_hull_meV_per_atom": 0, "magnetic_order": "none"}, "notes_on_the_results": {"notes": ["The highest energy at which K 3p holds most of the states is −13.55 eV, with no empty range between that and the next filled states."]}, "run_times": {"this_property": ["Our DFT code, r²SCAN single point with density of states (44 atoms, 3×3×3 k-mesh, 245-point k-mesh for the density of states): 3.5 min on 16 vCPUs (AMD EPYC)."]}}